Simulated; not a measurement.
{"formula": "In6MoO12", "space_group": "R-3", "property": "vacancy", "of": {"defect": "Mo vacancy", "charge": 0}, "method": {"name": "r²SCAN supercell, relaxed in a fixed cell", "program": "dft", "known_error": "In 25 pure metals the vacancy's energy was 0.3 eV from the measured one on average and up to 1.1 eV off, and five vacancies other than O's in compounds with a gap were 0.2 to 1.1 eV too low; no alloy or metallic compound was checked, and of magnetic compounds only two oxides, whose O vacancies were 0.3 and 0.9 eV too high."}, "notes": ["It is in a supercell of 114 atoms that repeats every 11.4 Å.", "In the compound the chemical potential of Mo is at most its element's, and wherever it is lower, the vacancy costs less by as much.", "Only the neutral defect was calculated, though in a crystal with a gap a charged one may cost less.", "The remaining notes are on the crystal's structure and ground state.", "The gap in r²SCAN is typically 20 to 30% too narrow, by our tests."], "caution": "Some of these results are doubtful; see the notes after them.", "values": {"formation_energy_with_its_atom_put_in_its_element_eV": 13.26, "element_as": "bcc Mo (space group Im-3m)", "change_of_net_moment_muB": 0.0}, "structure": {"cell": {"a": 9.508, "c": 8.951}, "sites": [["In", "18f", 0.0336, 0.2497, 0.6445], ["Mo", "3a", 0, 0, 0], ["O", "18f", 0.0172, 0.1768, 0.8814], ["O", "18f", 0.0195, 0.2187, 0.3946]], "relaxed_in": "r²SCAN", "starting_structure": "a calculated one from the Alexandria database"}, "ground_state": {"method": "r²SCAN", "program": "dft", "energy_above_hull_meV_per_atom": 32, "magnetic_order": "none"}, "notes_on_the_results": {"notes": ["Those differ slightly, which adds to the error of any difference between the runs, and can by itself fail a check.", "With no atom moved, it would take 21.24 eV in a run without spin, and perhaps far less with spin.", "Relaxing moves the nearest atoms: 6 O by between 0.93 Å inwards and 0.43 Å outwards. That counts only the distance from the site, and the whole move is up to 1.70 Å. The distances that shorten by 0.4 Å or more, to under 3.6 Å, are 2 In–O from 2.81 to 2.15 Å, 2 O–O from 2.78 to 1.41 Å, 1 O–O from 2.66 to 1.47 Å, 1 In–O from 3.93 to 3.04 Å, 1 In–O from 4.20 to 3.07 Å, 1 In–O from 3.86 to 3.22 Å and 8 more, which may include new bonds.", "The crystal's gap in r²SCAN is 2.72 eV, and the vacancy leaves 6.0 electrons in it, about 0.5 eV above the valence band (from 0.3 to 0.7 eV in this cell). Further filled levels lie up to about 0.2 eV above the valence band.", "A learned potential (PET-OMat) gave DFT its first guess. It also pushed the atoms around this vacancy to look for other minima, and the lowest that it reached in that way led DFT to the form that counts. Such a search can miss a still lower one. Six further starting structures for DFT had a new bond or two between the vacancy's anions, or one anion moved into the empty site. Those gave no clearly lower form. Also relaxed: the same site from a starting structure with bonded anions, 0.09 eV higher (its largest move is O's 1.28 Å, its shortest new contact is O–O at 1.37 Å and its highest filled level lies about 1.1 eV above the valence band); the same site from a starting structure with an anion in the empty site, 0.19 eV higher (its largest move is O's 1.58 Å, its shortest new contact is O–O at 1.34 Å and its highest filled level lies about 0.7 eV above the valence band); the same site from a starting structure with bonded anions, 0.39 eV higher (its largest move is O's 1.45 Å, its shortest new contact is O–O at 1.33 Å and its highest filled level lies about 1.3 eV above the valence band); the same site from a starting structure with bonded anions, 0.44 eV higher; the same site from a starting structure with bonded anions, 1.10 eV higher; the same site from the undistorted crystal, 2.97 eV higher."]}, "run_times": {"this_property": ["The learned potential PET-OMat, relaxations of a supercell with a vacancy (113 atoms, 1 defect position): 97 s on 16 vCPUs (AMD EPYC).", "r²SCAN relaxation in a fixed cell, 12 runs (4 k-points): from 24 s (113 atoms, 10 steps) to 4.5 min (113 atoms, 28 steps) on 16 vCPUs, summing to 22 min.", "r²SCAN single point, 20 runs (113 atoms): from 9 s (4 k-points) to 1.8 min (4 k-points, spin-polarised) on 16 vCPUs, summing to 16 min.", "r²SCAN single point, 2 runs (19 atoms): 9 s (24 k-points) and 22 s (72 k-points) on 4 vCPUs (Intel Xeon).", "r²SCAN single point (113 atoms, 4 k-points, spin-polarised): 3.3 min on 16 vCPUs (Intel Xeon).", "Together these used 11 vCPU-hours.", "Its runs, timed or not, include those on the perfect crystal, but not any shared ones behind its element's energy."]}}